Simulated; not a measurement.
{"material": "amorphous Ta₀.₇In₀.₃O₂.₂ on 4H-SiC", "family": "amorphous insulators on GaN and silicon carbide", "design": {"channel": "4H-SiC", "host": "Ta", "guest": "In", "share": 0.3, "nitrogen": 0}, "what": "one cell of amorphous Ta₀.₇In₀.₃O₂.₂", "formula": "In9Ta21O66", "method": "Quenched from the melt with the learned potential PET-MAD, which also gave the vibrations, and relaxed with its cell in r²SCAN (our DFT code). The gap with vibrations is from one snapshot, so its difference from the gap at rest is noisy. A gap is at Γ. It passes over one filled level for every 20 anions, and up to as many empty ones that are spread over fewer than ten atoms. The optical permittivity is from r²SCAN in VASP.", "check_against_measurements": {"summary": "Barriers for holes were compared with 18 photoemission values from three groups, mostly of simple oxides on GaN. A change of insulator within one group's values was 0.63 eV off, against 1.03 eV for predicting no change, but among the metal oxides alone it was hardly better than predicting no change. Barriers for electrons failed the same check (1.6 eV off, no better than no change), and oxynitrides, the interface's own dipole and the other properties are unchecked.", "properties": {"barrier for holes": {"bar": "missed, with an error in a change of 0.63 eV, where 0.5 was allowed and predicting no change gives 1.03", "least_change_taken_as_resolved": "0.65 eV"}}, "failed": {"barrier for electrons": "an error in a change of 1.63 eV, against a bar of 0.50 and 1.60 for predicting no change"}}, "known_limit": "Against 12 measured cases on GaN and SiC, ten of this method's conduction edges were within about 0.8 eV, as often high as low. MgO's was about 3 eV too low, and that of an oxide of Al and Ti 1.5 eV too high. So a change in the barrier for electrons between insulators was no better than predicting none.", "caveats": ["By our own rule, a cell is partly crystallised if its cations' strongest Bragg peak is over half a perfect crystal's. Glassy ones have 0.15 to 0.4 of it, and some lie between.", "The hybrid's gaps of these glasses can miss those of real films by about 2 eV either way. Silica's is 9.9 eV against a measured 8.9 (Afanas'ev and Stesmans, 2000), and MgO's barriers on GaN are 2.3 eV for holes and 0.1 for electrons, against a measured 1.2 and 2.8 (Supardan and colleagues, 2019)."], "quench_ps": 14.4, "partly_crystallised": false, "density_g_cm3": 6.735, "optical_permittivity_zz": 3.701, "gap_ev": {"r2scan": 3.86, "hse06": 4.927, "dielectric_dependent_pbe0": 5.881, "dielectric_dependent_pbe0_with_vibrations": 5.381}, "cations": {"In": {"anions_around": 5.333, "median_bond_angstrom": 2.124}, "Ta": {"anions_around": 5.429, "median_bond_angstrom": 1.935}}, "largest_force_left_ev_angstrom": 0.055, "structure_from_learned_potential": {"lattice_angstrom": [[11.366, 0.0, 0.0], [0.0, 11.366, 0.0], [0.0, 0.0, 11.366]], "sites_fractional": [["In", 0.6118, 0.2134, 0.4522], ["O", 0.1833, 0.0317, 0.3201], ["O", 0.7026, 0.5978, 0.3664], ["O", 0.8936, 0.8423, 0.0025], ["Ta", 0.9814, 0.1887, 0.8496], ["Ta", 0.4948, 0.9708, 0.2955], ["Ta", 0.6648, 0.1777, 0.9167], ["Ta", 0.6136, 0.6604, 0.056], ["O", 0.0167, 0.1828, 0.6871], ["O", 0.5109, 0.0113, 0.142], ["O", 0.1595, 0.5005, 0.8201], ["Ta", 0.8514, 0.6477, 0.326], ["O", 0.9029, 0.5175, 0.2476], ["O", 0.5656, 0.395, 0.4544], ["O", 0.3334, 0.6424, 0.7545], ["Ta", 0.4765, 0.4053, 0.5996], ["Ta", 0.4128, 0.7713, 0.8169], ["O", 0.3512, 0.1201, 0.8282], ["In", 0.612, 0.4593, 0.2827], ["O", 0.7585, 0.1124, 0.4878], ["O", 0.5013, 0.7463, 0.5183], ["O", 0.3795, 0.9719, 0.4412], ["O", 0.7644, 0.6712, 0.9211], ["O", 0.3843, 0.2031, 0.0664], ["O", 0.158, 0.6247, 0.5765], ["In", 0.4048, 0.0226, 0.9863], ["O", 0.1019, 0.4786, 0.3802], ["O", 0.4704, 0.139, 0.3495], ["Ta", 0.7707, 0.1939, 0.1744], ["In", 0.4076, 0.069, 0.6646], ["In", 0.3138, 0.7234, 0.1465], ["O", 0.0134, 0.0483, 0.9236], ["O", 0.2692, 0.649, 0.3311], ["O", 0.2744, 0.2566, 0.2996], ["In", 0.347, 0.784, 0.4379], ["In", 0.8816, 0.5662, 0.6309], ["O", 0.1687, 0.8415, 0.1627], ["Ta", 0.1221, 0.6329, 0.4108], ["O", 0.3589, 0.892, 0.7289], ["O", 0.4039, 0.8366, 0.2665], ["Ta", 0.0273, 0.2961, 0.5597], ["O", 0.7709, 0.8614, 0.5389], ["O", 0.0541, 0.3115, 0.9211], ["O", 0.6666, 0.2608, 0.0623], ["O", 0.9022, 0.3953, 0.5706], ["O", 0.4992, 0.2302, 0.6006], ["Ta", 0.3262, 0.3266, 0.1535], ["O", 0.154, 0.3853, 0.1404], ["O", 0.1506, 0.3882, 0.6048], ["O", 0.7722, 0.0631, 0.0455], ["O", 0.9845, 0.9582, 0.1649], ["O", 0.3608, 0.5047, 0.5419], ["Ta", 0.2427, 0.5176, 0.6765], ["O", 0.5732, 0.047, 0.9019], ["Ta", 0.795, 0.9716, 0.4179], ["Ta", 0.2967, 0.1224, 0.3996], ["O", 0.6865, 0.5383, 0.1299], ["O", 0.8169, 0.8129, 0.2687], ["O", 0.5696, 0.2875, 0.8476], ["O", 0.9148, 0.258, 0.1596], ["O", 0.2244, 0.0025, 0.0105], ["O", 0.0289, 0.2454, 0.4061], ["O", 0.0264, 0.7241, 0.2973], ["O", 0.6974, 0.2818, 0.2961], ["O", 0.564, 0.501, 0.6948], ["Ta", 0.8044, 0.9123, 0.1229], ["O", 0.5736, 0.7759, 0.7618], ["Ta", 0.0831, 0.8951, 0.3082], ["In", 0.3891, 0.2877, 0.8748], ["Ta", 0.6718, 0.5966, 0.7869], ["O", 0.934, 0.6375, 0.4726], ["Ta", 0.0883, 0.9225, 0.0249], ["O", 0.5437, 0.6125, 0.9094], ["O", 0.7877, 0.4873, 0.7767], ["O", 0.9906, 0.5573, 0.9879], ["Ta", 0.9395, 0.6934, 0.9134], ["O", 0.2167, 0.607, 0.0475], ["O", 0.9598, 0.9594, 0.4043], ["Ta", 0.6169, 0.824, 0.6006], ["O", 0.6289, 0.9228, 0.3736], ["O", 0.2657, 0.1493, 0.554], ["O", 0.7242, 0.6756, 0.6481], ["O", 0.3054, 0.3996, 0.9873], ["O", 0.4509, 0.4101, 0.2083], ["O", 0.5623, 0.9744, 0.6202], ["In", 0.0176, 0.3679, 0.2641], ["O", 0.9563, 0.6752, 0.7564], ["O", 0.3534, 0.384, 0.7235], ["Ta", 0.1464, 0.4773, 0.9872], ["O", 0.3928, 0.8227, 0.9728], ["O", 0.1673, 0.8248, 0.437], ["O", 0.6719, 0.8198, 0.0876], ["O", 0.0878, 0.7879, 0.9279], ["O", 0.8169, 0.1967, 0.8429], ["O", 0.7776, 0.0426, 0.2563], ["O", 0.4802, 0.653, 0.1427]]}, "structure_after_r2scan": {"lattice_angstrom": [[11.552, 0.023, -0.337], [0.023, 11.08, -0.249], [-0.337, -0.249, 11.359]], "sites_fractional": [["In", 0.6121, 0.2177, 0.4501], ["O", 0.1854, 0.0472, 0.337], ["O", 0.7101, 0.6069, 0.3785], ["O", 0.899, 0.842, 0.9992], ["Ta", 0.9792, 0.1811, 0.8385], ["Ta", 0.4997, 0.9685, 0.2765], ["Ta", 0.6685, 0.174, 0.9025], ["Ta", 0.595, 0.6755, 0.0599], ["O", 0.013, 0.1686, 0.678], ["O", 0.5149, 0.9976, 0.1229], ["O", 0.1609, 0.5066, 0.8316], ["Ta", 0.8562, 0.6578, 0.3404], ["O", 0.897, 0.5292, 0.2489], ["O", 0.5542, 0.3982, 0.4595], ["O", 0.3377, 0.6255, 0.768], ["Ta", 0.4601, 0.3999, 0.5982], ["Ta", 0.4407, 0.7501, 0.7993], ["O", 0.355, 0.1094, 0.8162], ["In", 0.6053, 0.4716, 0.2957], ["O", 0.7476, 0.1042, 0.486], ["O", 0.5107, 0.7373, 0.4966], ["O", 0.3583, 0.0136, 0.5175], ["O", 0.7744, 0.6593, 0.9163], ["O", 0.3944, 0.2033, 0.0628], ["O", 0.1714, 0.645, 0.5944], ["In", 0.4011, 0.0219, 0.975], ["O", 0.1191, 0.4928, 0.368], ["O", 0.4757, 0.1193, 0.3538], ["Ta", 0.7616, 0.2043, 0.171], ["In", 0.458, 0.0454, 0.6822], ["In", 0.2995, 0.7181, 0.1959], ["O", 0.0181, 0.0451, 0.9215], ["O", 0.2788, 0.6675, 0.369], ["O", 0.3015, 0.2555, 0.301], ["In", 0.3466, 0.8213, 0.4902], ["In", 0.8913, 0.532, 0.6272], ["O", 0.1601, 0.8443, 0.1781], ["Ta", 0.1281, 0.6458, 0.43], ["O", 0.3836, 0.8543, 0.6843], ["O", 0.3751, 0.8726, 0.3033], ["Ta", 0.0285, 0.2777, 0.5464], ["O", 0.7869, 0.8319, 0.5065], ["O", 0.0522, 0.3101, 0.9121], ["O", 0.6554, 0.2591, 0.0518], ["O", 0.8877, 0.3592, 0.5552], ["O", 0.478, 0.2207, 0.5821], ["Ta", 0.3294, 0.3256, 0.1562], ["O", 0.1568, 0.3684, 0.1384], ["O", 0.0996, 0.4193, 0.6145], ["O", 0.7686, 0.0653, 0.0373], ["O", 0.9856, 0.9705, 0.1676], ["O", 0.3368, 0.4888, 0.5423], ["Ta", 0.2313, 0.5117, 0.6848], ["O", 0.5759, 0.0419, 0.8646], ["Ta", 0.794, 0.9649, 0.407], ["Ta", 0.2935, 0.1416, 0.4259], ["O", 0.659, 0.551, 0.1391], ["O", 0.8241, 0.8212, 0.2657], ["O", 0.5679, 0.2842, 0.8338], ["O", 0.8975, 0.276, 0.1512], ["O", 0.2301, 0.9914, 0.0193], ["O", 0.0119, 0.2513, 0.3848], ["O", 0.0251, 0.7356, 0.3178], ["O", 0.6863, 0.2904, 0.2942], ["O", 0.55, 0.5021, 0.6968], ["Ta", 0.8144, 0.9191, 0.1175], ["O", 0.597, 0.7565, 0.7423], ["Ta", 0.0825, 0.9099, 0.3217], ["In", 0.3918, 0.2854, 0.8736], ["Ta", 0.6824, 0.585, 0.7814], ["O", 0.948, 0.6246, 0.4821], ["Ta", 0.0899, 0.9225, 0.0311], ["O", 0.5488, 0.6199, 0.9026], ["O", 0.7847, 0.4626, 0.7638], ["O", 0.9926, 0.5491, 0.9967], ["Ta", 0.9433, 0.6829, 0.9152], ["O", 0.2156, 0.5987, 0.078], ["O", 0.9579, 0.9783, 0.4076], ["Ta", 0.6404, 0.7943, 0.5794], ["O", 0.631, 0.9103, 0.3543], ["O", 0.2043, 0.2201, 0.5304], ["O", 0.7382, 0.6485, 0.6378], ["O", 0.3025, 0.3936, 0.9869], ["O", 0.4424, 0.4321, 0.2109], ["O", 0.601, 0.9522, 0.6156], ["In", 0.018, 0.3797, 0.2562], ["O", 0.9588, 0.652, 0.7599], ["O", 0.3415, 0.3746, 0.722], ["Ta", 0.1477, 0.4714, 0.9924], ["O", 0.4206, 0.8358, 0.936], ["O", 0.1659, 0.8457, 0.4545], ["O", 0.6818, 0.8219, 0.0794], ["O", 0.0905, 0.7797, 0.9376], ["O", 0.8152, 0.1908, 0.8343], ["O", 0.7759, 0.0504, 0.2508], ["O", 0.4674, 0.7049, 0.1427]]}, "run_times": ["r²SCAN and HSE06 on the channel's crystal in our DFT code (8 atoms): 8 s on 16 vCPUs (Intel Xeon).", "melt, quench and vibrations of the glass with PET-MAD, 6 runs (96 atoms): 2,368 to 2,606 s each on 4 vCPUs (AMD EPYC).", "r²SCAN relaxation of the glass in our DFT code, 6 runs (96 atoms): 243 to 528 s each on 16 vCPUs (AMD EPYC).", "levels of the glass in our DFT code, once with HSE06 and twice with dielectric-dependent PBE0, 6 runs (96 atoms): 219 to 619 s each on 16 vCPUs (AMD EPYC, Intel Xeon).", "melt and quench of the insulator on the channel with PET-MAD, 10 runs (276 atoms): 1,402 to 4,971 s each on 16 vCPUs (AMD EPYC, Intel Xeon).", "r²SCAN relaxation of the stack in our DFT code, 10 runs (372 atoms): 168 to 1,017 s each on 16 vCPUs (AMD EPYC, Intel Xeon)."]}